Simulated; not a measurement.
{"formula": "Na3AmV2O8", "space_group": "P2_1/c", "property": "relaxed structure and formation energy", "method": {"name": "r²SCAN", "program": "dft", "known_error": "On compounds of Pa to Cm in our tests, with or without rVV10, it missed over 50 measured formation enthalpies by 0.07 to 0.08 eV per atom and 147 volumes by 2.2% on average."}, "notes": ["DFT took every step of the relaxation. No distortion of lower symmetry was looked for, except any that an order of spins or orbitals brings, so the crystal may be unstable against one.", "The values with spin–orbit coupling rest on a further run, with no atom moved and the spins started along c. All the others leave it out. With Pa to Cm we haven't tested the coupling's effect on the formation energy against measurement, and it can differ much between functionals and between programs.", "The hull is built from a list of measured and predicted phases of these elements, in the same method. Most of those were relaxed by a learned potential and then loosely by DFT, which in a few left the potential's cell as it was.", "In our tests the cohesive energies of 22 transition metals missed by 0.4 eV per atom on average, and a compound carries its elements' errors in proportion.", "In our tests the cohesive energies of Th to Cm missed by up to 1 eV per atom.", "The density takes Am's mass number as 243.", "A label such as Na1 counts that element's sites, in the structure's order.", "The formation energy is relative to bcc Na, distorted double hcp Am (antiferromagnetic in r²SCAN, unlike the real metal), bcc V and O₂ molecules.", "Nearly all the compounds of Am from which the hull is built are copies of like elements' compounds, so a missing competing phase is likelier than usual.", "A partly filled 5f shell has several states in r²SCAN, and a calculation can end in one that is up to 0.1 eV per atom above the lowest, with another gap and another ranking of the magnetic orders. In our tests against measurement, r²SCAN bound trivalent americium too weakly, by about 0.8 eV for each Am atom, and tetravalent by 0.4. So it can make americium divalent where it really isn't.", "The moments on americium are the spins alone, without the orbital moment. In trivalent americium, the usual kind, the orbital moment cancels the spin, so americium may really have no moment.", "Americium has no stable isotope, so this crystal is radioactive.", "Its gap is called direct or indirect in the zone of the magnetic cell, which is twice as large as the crystal's primitive cell and folds its bands. r²SCAN puts the filled 5f levels of americium too high and the empty ones too low, so the real gap may be much wider than r²SCAN's, as it was by 1.5 to 2 eV in our tests of three dioxides.", "Its band edges weren't searched for again with spin–orbit coupling, so its gap with that may be too wide. Its two gaps alone don't show whether spin–orbit coupling has inverted the bands.", "With spin–orbit coupling a gap in r²SCAN is usually too narrow, unless the bands are inverted, so it needn't be nearer the real one than the gap without.", "r²SCAN can choose the wrong magnetic order, or give one to a crystal that really has none."], "structure": {"cell": {"a": 5.513, "b": 9.985, "c": 8.915, "beta": 126.94}, "sites": [["Na", "2a", 0, 0, 0], ["Na", "4e", 0.3106, 0.1409, 0.805], ["Am", "2d", 0.5, 0, 0.5], ["V", "4e", 0.2001, 0.6805, 0.2145], ["O", "4e", 0.1387, 0.1309, 0.4893], ["O", "4e", 0.1821, 0.6493, 0.749], ["O", "4e", 0.2455, 0.5938, 0.3902], ["O", "4e", 0.4979, 0.6435, 0.2055]], "relaxed_in": "r²SCAN", "before_relaxation": {"source": "a guess, made by putting other elements into another crystal's structure, with its cell estimated from like compounds, by learned potentials and a fit to DFT's volumes", "space_group": "P2_1/c", "cell": {"a": 5.582, "b": 9.817, "c": 8.914, "beta": 125.24}, "sites": [["Na", "2a", 0, 0, 0], ["Na", "4e", 0.3044, 0.1407, 0.7994], ["Am", "2d", 0.5, 0, 0.5], ["V", "4e", 0.2033, 0.6824, 0.2192], ["O", "4e", 0.133, 0.1312, 0.4751], ["O", "4e", 0.1875, 0.6434, 0.7521], ["O", "4e", 0.2594, 0.5972, 0.4006], ["O", "4e", 0.4893, 0.6424, 0.2001]]}}, "values": {"formation_energy_eV_per_atom": -2.629, "energy_above_hull_meV_per_atom": 9, "cohesive_energy_eV_per_atom": 5.31, "band_gap_eV": 0.79, "gap_is_direct": true, "least_direct_gap_eV": 0.79, "density_g_per_cm3": 4.59, "volume_Å3_per_atom": 14.01, "magnetic_order": "antiferromagnetic", "kind_of_order_is_decided_in_this_method": true, "net_moment_μB_per_formula_unit": 0.0, "formation_energy_with_spin_orbit_eV_per_atom": -2.64, "band_gap_with_spin_orbit_eV": 0.51, "dimensions_of_bonding": 3, "is_polar": false, "nearest_neighbours_Å": {"V–O": 1.67, "Na–O": 2.29, "Am–O": 2.33}, "neighbours": {"Na1": "6 O (2 at 2.29, 2 at 2.34 and 2 at 2.81 Å) [NaO₆ octahedron, uneven bonds, angles 80 to 100°]", "Na2": "6 O (5 at 2.37 to 2.55 and 1 at 3.11 Å) [2 more O at 3.26 to 3.32 Å]", "Am": "6 O (2 at 2.33, 2 at 2.34 and 2 at 2.36 Å) [AmO₆ octahedron, angles 79 to 101°]", "V": "4 O at 1.67 to 1.74 Å [VO₄ tetrahedron]", "O1": "1 V at 1.72 Å, 1 Am at 2.34 Å and 1 Na at 2.37 Å", "O2": "1 V at 1.74 Å, 3 Na (1 at 2.34, 1 at 2.46 and 1 at 3.11 Å) and 1 Am at 2.36 Å", "O3": "1 V at 1.67 Å and 3 Na (1 at 2.29, 1 at 2.37 and 1 at 2.55 Å)", "O4": "1 V at 1.73 Å, 1 Am at 2.33 Å and 2 Na at 2.42 and 2.81 Å"}, "shortest_distances_of_other_pairs_Å": {"Na–V": 3.25, "Na–Na": 3.39, "Na–Am": 3.56, "Am–V": 3.6}, "lowest_mixture_of_other_formulas": [{"formula": "Na3VO4", "space_group": "Pmn2_1", "share_of_atoms": 0.571, "formation_energy_eV_per_atom": -2.343, "structure_is_from": "the Materials Project"}, {"formula": "AmVO4", "space_group": "Fddd", "share_of_atoms": 0.429, "formation_energy_eV_per_atom": -3.009, "structure_is_by_analogy": true}], "energy_above_that_mixture_meV_per_atom": -1}, "notes_on_the_results": {"notes": ["Through its 6 O, Na1 shares edges with 4 Na and 2 Am, and corners with 2 Na (Na–O–Na 106°) and 6 V. Through its 6 O, Na2 shares edges with 3 Na, 1 Am and 1 V, and corners with 3 Na (Na–O–Na 106 to 163°), 2 Am and 4 V. Through its 6 O, Am shares edges with 4 Na, and corners with 4 Na and 6 V. Through its 4 O, V shares an edge with 1 Na, and corners with 7 Na and 3 Am.", "The crystal lies 9 meV per atom above another structure of this formula, one built by analogy with a form of Na₃NdV₂O₈, in space group Cc. That structure has a formation energy of −2.638 eV per atom and 13.7 Å³ per atom, and is listed with 84 atoms in its primitive cell. On its own mesh of k-points, that structure's gap is 0.6 eV in r²SCAN (a full calculation may find another magnetic order, and a gap that differs by about 1 eV).", "The relaxed crystal is itself among the listed phases, one built by analogy with a form of Na₃ErV₂O₈."]}, "run_times": {"relaxation_and_ground_state": ["r²SCAN single point, 13 runs (spin-polarised): from 18 s (28 atoms, 32 k-points, light settings) to 4.0 min (56 atoms, 18 k-points, light settings) on 16 vCPUs, summing to 19 min.", "r²SCAN relaxation (28 atoms, 48 k-points, spin-polarised, 7 steps): 3.7 min on 16 vCPUs (Intel Xeon).", "r²SCAN single point with band energies, 3 runs (56 atoms, spin-polarised): from 1.9 min (16 k-points, bands at 13 k-points) to 7.8 min (48 k-points, bands at 86 k-points) on 16 vCPUs (Intel Xeon), summing to 13 min.", "r²SCAN+SOC single point with band energies (56 atoms, 16 k-points, bands at 13 k-points): 46 min on 16 vCPUs (Intel Xeon).", "Together these used 22 vCPU-hours."]}}